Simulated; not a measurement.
{"formula": "LiScCl4", "space_group": "P2/m", "property": "refractive index and optical absorption", "method": {"name": "r²SCAN+rVV10 by independent particles, moved to HSE06's gap, without excitons, local fields, phonons or spin–orbit coupling", "program": "dft", "known_error": "In our tests on 54 crystals with direct gaps over 1.2 eV, it missed the refractive index measured below the gap by 3% on average, while Abbe numbers were about a quarter too high, and absorption near the edge was often only half the measured."}, "notes": ["Local fields would lower the index and the absorption most for light polarised perpendicular to its layers. In our tests on four layered semiconductors, that index less the one within the layers was 0.2 to 0.6 too high, so a large birefringence may be half the real one, and a small one many times too small or of the wrong sign.", "The onsets rest on HSE06's gap, which is too narrow in such halides, and leave out excitons, which lower a real edge and so take back part of that error. In our tests on five, that gap lay from 1.5 eV under the measured edge of absorption to 0.3 above it.", "The remaining notes are on the crystal's structure and ground state.", "The gap of a halide in r²SCAN+rVV10 is typically 25 to 35% too narrow, by our tests."], "caution": "The crystal's structure or ground state is in some doubt; see the notes after the results.", "values": {"refractive_index_at_long_wavelengths": 1.81, "electronic_permittivity": 3.29, "refractive_index_at_589_nm": 1.85, "refractive_index_at_589_nm_by_polarisation": {"at 28° from c": 1.8, "along b": 1.85, "at 26° from a": 1.9}, "birefringence_at_long_wavelengths": 0.088, "birefringence_at_589_nm": 0.1, "abbe_number": 31, "onset_of_direct_absorption_at_1_per_μm_eV": 4.64, "onset_above_band_gap_eV": 0.12, "onset_of_direct_absorption_at_10_per_μm_eV": 5.4, "direct_absorption_at_589_nm_per_μm": 0, "efficiency_of_an_ideal_solar_cell_0.5_μm_thick_by_direct_absorption_percent": 0.0}, "structure": {"cell": {"a": 6.304, "b": 3.673, "c": 5.805, "beta": 88.65}, "sites": [["Li", "1a", 0, 0, 0], ["Sc", "1e", 0.5, 0.5, 0], ["Cl", "2m", 0.3382, 0, 0.2447], ["Cl", "2n", 0.1812, 0.5, 0.7706]], "relaxed_in": "r²SCAN+rVV10", "starting_structure": "a calculated one from the Alexandria database"}, "ground_state": {"method": "r²SCAN+rVV10", "program": "dft", "energy_above_hull_meV_per_atom": 17, "magnetic_order": "none"}, "notes_on_the_results": {"notes": ["Every transition is moved up by 1.07 eV, which makes the least direct gap 4.53 eV, as in HSE06. That is also its band gap, to within 0.02 eV.", "The transition across r²SCAN+rVV10's least direct gap, at Γ, is weak: its Kane energy 2|p|²/m is 0.07 eV, as a mean over polarisations. The first transition at that point whose mean Kane energy is 1 eV or more lies 1.55 eV higher.", "Some polarisation reaches 1 per μm at 4.60 eV, and at 5.41 eV all of them do, a spread of 0.81 eV. The first polarisation lies at 19° from c and the last along b, 90° apart.", "Up to 12 eV, the mean ε₂, smoothed by 0.1 eV, has peaks of 3.4 at 6.1 eV and 5.1 at 8.1 eV.", "The remaining notes are on the crystal's structure and ground state.", "The crystal's relaxation moved far from the starting structure."]}, "run_times": {"this_property": ["HSE06 single point with band energies (6 atoms, 48 k-points, bands at 5 k-points): 5 s on 16 vCPUs (AMD EPYC).", "r²SCAN+rVV10 single point with independent-particle optics (6 atoms, 128 k-points, 52 bands, k·p interpolation between the k-points): 34 s on 4 vCPUs (Intel Xeon).", "r²SCAN+rVV10 single point with independent-particle optics (6 atoms, 128 k-points, 1 k-point for the optics, 18 empty bands): 12 s on 4 vCPUs (AMD EPYC).", "Together these used 4.4 vCPU-minutes."]}}